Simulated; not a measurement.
{"material": "amorphous LaScO₃ on Si", "family": "amorphous insulators on silicon, germanium and other cubic channels", "design": {"channel": "Si", "host": "La", "guest": "Sc", "share": 0.5, "nitrogen": 0}, "what": "one cell of amorphous LaScO₃", "formula": "La20Sc20O60", "method": "Quenched from the melt with the learned potential PET-MAD, which also gave the vibrations, and relaxed with its cell in r²SCAN (our DFT code). The gap with vibrations is from one snapshot, so its difference from the gap at rest is noisy. A gap is at Γ. It passes over one filled level for every 20 anions, and up to as many empty ones that are spread over fewer than ten atoms. The optical permittivity is from r²SCAN in VASP.", "check_against_measurements": {"summary": "This method failed its check, against internal photoemission from one group on 12 channels and photoemission from seven groups on silicon. Between channels, a change in the insulator's conduction edge over the channel's valence edge was 0.68 eV off (root mean square), where 0.5 was allowed and predicting no change gives 0.70. A change of insulator was 0.69 eV off for electrons, against 0.64, and 0.87 for holes, against 0.92. Without silica, both were about twice as far off as predicting no change. Against internal photoemission, the conduction edges of insulators other than silica lay 0.5 eV too low on silicon, on average, and 0.5 eV too high on germanium. Barriers for holes were 0.7 eV too high on average, and Al₂O₃'s and HfO₂'s on silicon 0.9 to 2.3 eV too high. Nine of the alloy channels weren't compared, SiGe among them. The channel's gap, which the barrier for electrons subtracts, is unchecked, as are the density, the permittivity and the bonds.", "properties": {}}, "caveats": ["By our own rule, a cell is partly crystallised if its cations' strongest Bragg peak is over half a perfect crystal's. Glassy ones have 0.15 to 0.4 of it, and some lie between.", "The hybrid's gaps of these glasses can miss those of real films by about 2 eV either way. Silica's is 9.9 eV against a measured 8.9 (Afanas'ev and Stesmans, 2000)."], "quench_ps": 14.4, "partly_crystallised": false, "density_g_cm3": 5.196, "optical_permittivity_zz": 4.257, "gap_ev": {"r2scan": 4.085, "hse06": 5.136, "dielectric_dependent_pbe0": 5.746, "dielectric_dependent_pbe0_with_vibrations": 5.523}, "cations": {"La": {"anions_around": 6.75, "median_bond_angstrom": 2.492}, "Sc": {"anions_around": 5.6, "median_bond_angstrom": 2.11}}, "largest_force_left_ev_angstrom": 0.04, "structure_from_learned_potential": {"lattice_angstrom": [[11.376, 0.0, 0.0], [0.0, 11.376, 0.0], [0.0, 0.0, 11.376]], "sites_fractional": [["La", 0.1928, 0.2214, 0.767], ["La", 0.4749, 0.5808, 0.2546], ["La", 0.9808, 0.3295, 0.4982], ["Sc", 0.7854, 0.3442, 0.2862], ["Sc", 0.7094, 0.0542, 0.1574], ["O", 0.1544, 0.3461, 0.6022], ["O", 0.3969, 0.604, 0.6938], ["La", 0.992, 0.2495, 0.037], ["O", 0.1938, 0.1461, 0.3833], ["O", 0.015, 0.699, 0.1392], ["O", 0.7301, 0.2683, 0.4533], ["O", 0.6903, 0.2286, 0.1734], ["O", 0.0965, 0.0293, 0.6868], ["La", 0.4281, 0.9786, 0.271], ["O", 0.397, 0.4116, 0.532], ["O", 0.8648, 0.7181, 0.4012], ["O", 0.8692, 0.9592, 0.8093], ["O", 0.2512, 0.8607, 0.1858], ["Sc", 0.6121, 0.6151, 0.904], ["O", 0.3813, 0.0957, 0.8679], ["Sc", 0.7953, 0.1093, 0.8628], ["O", 0.1008, 0.876, 0.9762], ["La", 0.0877, 0.8389, 0.7738], ["O", 0.5979, 0.4029, 0.2929], ["Sc", 0.5009, 0.2678, 0.1982], ["O", 0.6214, 0.0999, 0.8331], ["Sc", 0.9208, 0.0285, 0.6389], ["La", 0.7474, 0.8123, 0.7359], ["O", 0.7378, 0.9954, 0.5497], ["O", 0.8655, 0.4784, 0.3734], ["O", 0.4419, 0.2297, 0.3813], ["O", 0.9487, 0.2603, 0.2935], ["O", 0.5323, 0.9006, 0.7121], ["Sc", 0.1784, 0.7373, 0.0626], ["O", 0.188, 0.3854, 0.3729], ["Sc", 0.5578, 0.3471, 0.4592], ["Sc", 0.6021, 0.8053, 0.0878], ["Sc", 0.7788, 0.1014, 0.4185], ["O", 0.3777, 0.3937, 0.1873], ["O", 0.8373, 0.0735, 0.0336], ["La", 0.7425, 0.346, 0.701], ["O", 0.9377, 0.845, 0.6218], ["O", 0.6261, 0.4765, 0.5678], ["O", 0.0957, 0.3921, 0.8807], ["O", 0.6745, 0.7274, 0.5648], ["La", 0.2914, 0.4516, 0.9868], ["La", 0.5363, 0.0716, 0.6042], ["Sc", 0.2934, 0.2685, 0.4894], ["O", 0.6422, 0.6096, 0.0785], ["O", 0.0732, 0.6478, 0.6508], ["La", 0.6923, 0.3851, 0.02], ["O", 0.3593, 0.1469, 0.1681], ["O", 0.36, 0.8557, 0.9374], ["La", 0.7005, 0.8377, 0.3833], ["O", 0.3525, 0.6707, 0.4133], ["O", 0.2427, 0.6142, 0.1782], ["O", 0.5493, 0.269, 0.6639], ["O", 0.6584, 0.6307, 0.3443], ["O", 0.6048, 0.445, 0.83], ["Sc", 0.4744, 0.4426, 0.6955], ["Sc", 0.7532, 0.5749, 0.4886], ["Sc", 0.503, 0.954, 0.8844], ["O", 0.513, 0.2909, 0.0165], ["O", 0.8569, 0.4341, 0.1373], ["O", 0.8196, 0.2924, 0.9042], ["O", 0.3261, 0.1454, 0.6091], ["La", 0.2304, 0.5434, 0.5486], ["Sc", 0.0269, 0.1019, 0.3198], ["La", 0.2267, 0.9808, 0.5382], ["Sc", 0.2505, 0.2709, 0.2424], ["O", 0.0763, 0.0776, 0.1552], ["O", 0.3618, 0.3536, 0.8113], ["O", 0.1173, 0.859, 0.4131], ["O", 0.2735, 0.8178, 0.6829], ["O", 0.1154, 0.1407, 0.9283], ["O", 0.7906, 0.6283, 0.8369], ["O", 0.6078, 0.7943, 0.9069], ["O", 0.5141, 0.7923, 0.2385], ["O", 0.9501, 0.1168, 0.4852], ["La", 0.0712, 0.4983, 0.2443], ["La", 0.9513, 0.9153, 0.1061], ["La", 0.8183, 0.6299, 0.2032], ["Sc", 0.22, 0.742, 0.3179], ["O", 0.6289, 0.0332, 0.3215], ["O", 0.4285, 0.9368, 0.4745], ["O", 0.5639, 0.9799, 0.0725], ["O", 0.8588, 0.179, 0.7045], ["O", 0.433, 0.5988, 0.9404], ["O", 0.7568, 0.8345, 0.1611], ["La", 0.2475, 0.0254, 0.0253], ["La", 0.4631, 0.7557, 0.5717], ["O", 0.1106, 0.6232, 0.4016], ["La", 0.9859, 0.5355, 0.7956], ["Sc", 0.3415, 0.7123, 0.837], ["Sc", 0.4893, 0.2299, 0.8556], ["Sc", 0.0075, 0.7427, 0.4957], ["O", 0.8838, 0.469, 0.6212], ["O", 0.862, 0.0162, 0.2823], ["O", 0.1504, 0.3506, 0.1241], ["O", 0.1882, 0.65, 0.9023]]}, "structure_after_r2scan": {"lattice_angstrom": [[11.078, 0.036, -0.066], [0.036, 11.56, 0.088], [-0.066, 0.088, 11.574]], "sites_fractional": [["La", 0.1913, 0.2207, 0.7655], ["La", 0.4703, 0.5837, 0.2527], ["La", 0.9728, 0.3297, 0.4975], ["Sc", 0.7864, 0.3465, 0.2821], ["Sc", 0.7098, 0.0532, 0.1528], ["O", 0.1531, 0.3412, 0.5979], ["O", 0.3896, 0.5992, 0.6908], ["La", 0.9934, 0.2462, 0.0368], ["O", 0.1996, 0.1436, 0.3831], ["O", 0.0237, 0.7053, 0.1533], ["O", 0.7299, 0.2662, 0.4469], ["O", 0.6952, 0.2278, 0.1714], ["O", 0.0962, 0.0349, 0.6854], ["La", 0.4214, 0.9768, 0.2745], ["O", 0.3997, 0.4054, 0.5354], ["O", 0.8612, 0.7183, 0.4096], ["O", 0.8691, 0.9599, 0.8001], ["O", 0.2451, 0.8603, 0.1819], ["Sc", 0.6171, 0.6213, 0.9082], ["O", 0.3772, 0.0929, 0.8685], ["Sc", 0.798, 0.1045, 0.8631], ["O", 0.0931, 0.876, 0.9793], ["La", 0.0859, 0.852, 0.7789], ["O", 0.602, 0.4043, 0.288], ["Sc", 0.5051, 0.267, 0.1979], ["O", 0.6202, 0.0876, 0.8357], ["Sc", 0.9153, 0.0316, 0.6338], ["La", 0.7452, 0.8131, 0.7349], ["O", 0.7343, 0.9964, 0.5443], ["O", 0.8606, 0.4781, 0.3739], ["O", 0.4406, 0.2393, 0.3763], ["O", 0.9553, 0.2676, 0.2926], ["O", 0.5322, 0.8977, 0.7148], ["Sc", 0.1843, 0.7386, 0.0583], ["O", 0.1917, 0.3826, 0.3701], ["Sc", 0.5614, 0.3519, 0.453], ["Sc", 0.6033, 0.8075, 0.0911], ["Sc", 0.7715, 0.1011, 0.4119], ["O", 0.3801, 0.3922, 0.183], ["O", 0.84, 0.0626, 0.0318], ["La", 0.7486, 0.3519, 0.7104], ["O", 0.9425, 0.8499, 0.6191], ["O", 0.6273, 0.4709, 0.5688], ["O", 0.0975, 0.3902, 0.8795], ["O", 0.6697, 0.7252, 0.5687], ["La", 0.301, 0.4423, 0.9874], ["La", 0.5382, 0.0721, 0.6148], ["Sc", 0.2941, 0.2671, 0.4888], ["O", 0.6436, 0.6149, 0.0818], ["O", 0.0809, 0.6472, 0.6452], ["La", 0.6908, 0.3893, 0.0206], ["O", 0.3642, 0.1459, 0.1686], ["O", 0.348, 0.8493, 0.9327], ["La", 0.692, 0.8359, 0.3869], ["O", 0.3489, 0.6707, 0.4089], ["O", 0.2508, 0.614, 0.1735], ["O", 0.5552, 0.2673, 0.6831], ["O", 0.6524, 0.6304, 0.3508], ["O", 0.6104, 0.4563, 0.8319], ["Sc", 0.4755, 0.44, 0.6978], ["Sc", 0.7535, 0.5756, 0.4955], ["Sc", 0.5001, 0.9476, 0.8837], ["O", 0.5096, 0.2931, 0.0145], ["O", 0.8581, 0.4392, 0.1389], ["O", 0.812, 0.284, 0.9093], ["O", 0.3297, 0.1441, 0.6076], ["La", 0.2293, 0.5371, 0.5399], ["Sc", 0.0268, 0.1111, 0.3189], ["La", 0.2226, 0.9839, 0.5369], ["Sc", 0.2538, 0.2664, 0.2433], ["O", 0.0846, 0.0858, 0.1588], ["O", 0.3634, 0.3485, 0.8121], ["O", 0.1205, 0.855, 0.4119], ["O", 0.2731, 0.8223, 0.6821], ["O", 0.1114, 0.1374, 0.9254], ["O", 0.7975, 0.6362, 0.837], ["O", 0.608, 0.795, 0.9107], ["O", 0.5125, 0.795, 0.2379], ["O", 0.9489, 0.1178, 0.4813], ["La", 0.0762, 0.4937, 0.2397], ["La", 0.9613, 0.9126, 0.1262], ["La", 0.8183, 0.6299, 0.2157], ["Sc", 0.2096, 0.7388, 0.3112], ["O", 0.6251, 0.0335, 0.3137], ["O", 0.4316, 0.9382, 0.4762], ["O", 0.5612, 0.977, 0.0684], ["O", 0.8559, 0.1791, 0.7042], ["O", 0.4318, 0.599, 0.9361], ["O", 0.7591, 0.8349, 0.1708], ["La", 0.2483, 0.0244, 0.0244], ["La", 0.4533, 0.757, 0.5735], ["O", 0.1038, 0.62, 0.3967], ["La", 0.9975, 0.5434, 0.7947], ["Sc", 0.3343, 0.7064, 0.8317], ["Sc", 0.4917, 0.2229, 0.8585], ["Sc", 0.0108, 0.7424, 0.5], ["O", 0.8841, 0.4743, 0.6179], ["O", 0.8631, 0.025, 0.2799], ["O", 0.1527, 0.3476, 0.1232], ["O", 0.1766, 0.6536, 0.8984]]}, "run_times": ["r²SCAN and HSE06 on the channel's crystal in our DFT code (8 atoms): 26 s on 16 vCPUs (Intel Xeon).", "melt, quench and vibrations of the glass with PET-MAD, 6 runs (100 atoms): 2,043 to 2,118 s each on 4 vCPUs (AMD EPYC).", "r²SCAN relaxation of the glass in our DFT code, 6 runs (100 atoms): 109 to 695 s each on 16 vCPUs (AMD EPYC, Intel Xeon).", "levels of the glass in our DFT code, once with HSE06 and twice with dielectric-dependent PBE0, 6 runs (100 atoms): 292 to 590 s each on 16 vCPUs (AMD EPYC, Intel Xeon).", "melt and quench of the insulator on the channel with PET-MAD, 10 runs (214 atoms): 455 to 1,209 s each on 16 vCPUs (AMD EPYC, Intel Xeon).", "r²SCAN relaxation of the stack in our DFT code, 10 runs (214 atoms): 122 to 352 s each on 16 vCPUs (AMD EPYC, Intel Xeon)."]}